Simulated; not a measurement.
{"formula": "MnBPO4(OH)2", "space_group": "P3_121", "property": "effective masses", "method": {"name": "r²SCAN+U without spin–orbit coupling or phonons, as the bare bands' conductivity masses, averaged over each edge's carriers at 300 K", "program": "The DFT code and BoltzTraP2 26.3.1"}, "notes": ["A carrier's mass is the harmonic mean over directions.", "The distance to the next band is the least at one k-point, among the states within 0.1 eV of the edge.", "A density-of-states mass is that of one band with both spins which would hold as many carriers.", "The moments are held in their order, which a real crystal may have lost at 300 K. Another order, even of nearly the same energy, can halve or double a heavy mass.", "These masses can depend strongly on the U, and with the same U two codes differed by a quarter in one of our tests. Real carriers in such a crystal may hop as small polarons, which are left out.", "The remaining notes are on the crystal's structure and ground state.", "In our tests on oxides of divalent Mn or Ni, the gap in r²SCAN with a U was mostly too narrow, by up to 1.8 eV.", "r²SCAN+U can choose the wrong magnetic order, or give one to a crystal that really has none."], "caution": "Some of these results are doubtful; see the notes after them.", "values": {"electron_mass_mₑ": 0.56, "electron_masses_by_direction_mₑ": {"in the ab plane": 0.56, "along c": 0.57}, "electron_density_of_states_mass_mₑ": 0.35, "effective_density_of_conduction_states_at_300_K_per_cm3": 5.3e+18, "conduction_bottom_at": "Γ", "distance_to_the_next_conduction_band_of_its_spin_eV": 0.5, "distance_to_the_conduction_bottom_of_the_other_spin_eV": 0.1, "hole_mass_mₑ": 39, "hole_masses_by_direction_mₑ": {"in the ab plane": 44, "along c": 32}, "hole_density_of_states_mass_mₑ": 11, "effective_density_of_valence_states_at_300_K_per_cm3": 8.7e+20, "valence_top_at": "H", "distance_to_the_next_valence_band_of_its_spin_eV": 0.0, "distance_to_the_valence_top_of_the_other_spin_eV": 0.14}, "structure": {"cell": {"a": 7.559, "c": 12.937}, "sites": [["Mn", "3a", 0.1229, 0, "1/3"], ["Mn", "3b", 0.2558, 0, "5/6"], ["H", "6c", 0.0241, 0.6262, 0.267], ["H", "6c", 0.2851, 0.5995, 0.0709], ["B", "6c", 0.2404, 0.5483, 0.5379], ["P", "6c", 0.0881, 0.3334, 0.9014], ["O", "6c", 0.0137, 0.2248, 0.3343], ["O", "6c", 0.0453, 0.4571, 0.4827], ["O", "6c", 0.0773, 0.8658, 0.4899], ["O", "6c", 0.1544, 0.7508, 0.275], ["O", "6c", 0.2087, 0.5852, 0.1341], ["O", "6c", 0.2453, 0.7145, 0.6025]], "relaxed_in": "r²SCAN+U (U = 1.7 eV on Mn)", "starting_structure": "a calculated one from the Materials Cloud three-dimensional crystals database, as copied in the data set Massive Atomic Diversity"}, "ground_state": {"method": "r²SCAN+U", "program": "dft", "energy_above_hull_meV_per_atom": 0, "magnetic_order": "ferrimagnetic", "kind_of_order_is_decided_in_this_method": false}, "notes_on_the_results": {"notes": ["The remaining notes are on the crystal's structure and ground state.", "The magnetic order is undecided, since the lowest states are too close to rank with confidence. Its opposed Mn moments are equal, as in an antiferromagnet, and it counts as ferrimagnetic only because no symmetry relates their sites."], "on_the_method": {"known_error": "We have no test on magnets or on bands as narrow as its holes', whose masses depend strongly on the functional and the U, and whose real carriers often hop as small polarons."}}, "run_times": {"this_property": ["r²SCAN+U single point with band energies, 7 runs (66 atoms, 72 k-points, spin-polarised): from 92 s (bands at 52 k-points) to 5.1 min (bands at 160 k-points) on 16 vCPUs, summing to 24 min.", "BoltzTraP2, band interpolation and Boltzmann transport (66 atoms, 16 bands, 119 irreducible k-points): 4 s on 4 vCPUs (AMD EPYC).", "Together these used 6.3 vCPU-hours."]}}